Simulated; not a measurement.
{"film": "amorphous InGaZnO₄ of low density (4.75 g/cm³)", "defect": "one added Cl", "series": "Added Cl atoms in amorphous InGaZnO₄ of low density (4.75 g/cm³), from site to site", "method": "Plane-wave PAW DFT in our DFT code, at the one k-point (¼, ¼, ¼) and at the film's own fixed lattice. r²SCAN found the structures, with the middle of a smooth cutoff at 330 eV in the searches and then at 540 eV. HSE06, DD-PBE0 and HISS are single points at those structures, at 510 eV. DD-PBE0 has 1/ε∞ = 0.337 of exact exchange, by the film's calculated ε∞, and HISS is a double range-separated hybrid. An even number of electrons was relaxed without spin, and then tested for a lower magnetic state in r²SCAN, but not in the hybrids. \"HSE06, relaxed\" is no single point, but has each structure converged again in HSE06. At each charge DFT relaxed starting structures about the site. Where a first round of those gave a form of the wanted sort, with an even number of electrons, a learned potential proposed more. The lowest form of that sort was taken, which needn't be the lowest in the cell. Where hops were searched, it then settled, step by step, into any lower minimum that it reaches with its charge kept, either over less than 0.2 eV or, if that minimum is no hop away, by a way no higher than its lowest hop. The film wasn't annealed about it. Only the ion Cl⁻ was searched, between the film's atoms or in the place of an O that it pushes out. The first starts lay within about 3.5 Å of the chosen O, and were followed wherever they relaxed to. A formation energy has the Fermi level at the same method's conduction edge, counts Cl from ½Cl₂ at rest, and has Kumagai and Oba's correction for a charge's images. The edges are from a 2×2×2 mesh through Γ. Electrons that spread over more than a quarter of the atoms are the band's, and give no value. Atoms' charges and spins, lengths and harmonic wavenumbers are r²SCAN's, the last with all but the defect's own atoms held. A free energy adds the ideal gases, those atoms' modes and an O₂'s spin states, less the chosen O's three modes for each O of the film that those atoms include or replace, and no other change in the film's vibrations or edges. To see whether the glass itself had relaxed, each of r²SCAN's forms was undone and relaxed, which can miss a gain. A form one hop away wasn't, and may include one. It's the end of a hop that was recorded, and others may end lower. In, Ga and Zn count as bonded to O, F or N within 2.65, 2.35 and 2.5 Å, and to Cl within 0.35 more. Two anions are bonded within 2.1 Å, or 2.3 with Cl. A metal's count of O leaves out an added O₂. Its bond to O is broken or made if it passes that length by 0.15 Å on both sides. Coordinates are in Å from the middle of the defect's anions, or from the O that has most of a lone hole, as are a form's distances to the chosen site and to other forms. The film's change leaves out any atom that is added or taken out, with its bonds.", "film's_making": "The film is modelled by 8 cubic, periodic and stoichiometric cells of 168 atoms, with no surface and no hydrogen of their own. A learned potential cooled each from a melt, at 10 K/ps from 1,900 to 700 K, in a swollen box that it then released, which left it less dense, with wider voids. r²SCAN relaxed the cells to zero pressure, though a cube keeps a shear stress of about 1 GPa, and aged them: it put a vacancy (neutral, and +2) or a proton at each O, or a hydride beside each metal atom, relaxed, undid that and relaxed again, and kept any form that was over 0.04 eV lower with no O–O or metal–metal bond. A wider search can still find lower ones. A sputtered or ALD film isn't made so, and its structure may differ.", "known_errors": "At 30 sites of ten such defects in three compositions, r²SCAN's search was repeated with up to twice the starts and other random shakes. Of their 55 forms, 51 kept their energy within 0.05 eV. The other four differed by 0.3 to 0.5 eV (20 to 35% of r²SCAN's mean gap), two each way, so a search can miss a lower form. In cells four times as large, relaxed again in r²SCAN at the lower cutoff and with no new search, 55 formation energies moved by 0.13 eV, and 39 levels by 0.12 (root mean squares; both about 9% of that gap). Those of charged added O, of two holes and of two trapped electrons moved by up to 0.5. At the same structures, 16 r²SCAN levels differed in VASP by 0.04 eV, and 47 formation energies by 0.08 (root mean squares; 3 and 6% of that gap).", "lab_check": "No energy or level of this defect in an amorphous film was compared with a measurement, so those and their trends with composition are unchecked. In crystals, the enthalpies of making ZnCl₂, GaCl₃ and InCl₃ from their metals' oxides and Cl₂, with O₂ given off, were compared with measured ones, at 298 K and with r²SCAN's harmonic modes. HSE06's were 0.06 eV off for each Cl (a root mean square; 25% of these small enthalpies), within our bar of 0.2 eV, r²SCAN's 28%, DD-PBE0's 24% and HISS's 9%. HSE06's changes between metals were off by 12% of the measured changes, within our bar of 50%. None has dispersion, which would lower these open crystals, so errors may cancel there. HSE06's gap of amorphous InGaZnO₄ is 21% under measured ones, and DD-PBE0's and HISS's are 8 to 9% over.", "cell": {"atoms": "In24 Ga24 Zn24 O96", "side_Å": 13.71, "film's_density_g/cm³": 4.75}, "site": "cell 4, site 97, an O that was chosen at random, apart from its cell's others", "cell's_gap_eV": {"r²SCAN": 1.08, "HSE06": 2.24, "DD-PBE0": 3.78, "HISS": 3.04, "HSE06, relaxed": 2.31}, "calculated_static_permittivity_in_the_correction": 8.0, "charges": [{"charge": "−1", "starting_structures": "45", "it_is": "a chloride ion", "its_anions": [{"atom": "Cl", "its_metals_(and_how_many_O_each_has)": "Zn at 2.36 Å (4 O), In at 2.50 Å (4 O)", "Bader_charge_e": -0.63}], "from_the_chosen_site_Å": 7.23, "film's_change": {"furthest_move": "In by 0.96 Å", "move_over_0.5_Å": "1 In and 2 Zn", "bonds_broken": "1 In–O and 1 Zn–O", "bonds_made": "1 Zn–O"}, "atoms_within_3.5_Å_xyz": "Cl 0.00 0.00 0.00; Zn -0.59 1.45 -1.77; In -0.14 1.26 2.15; O -1.64 2.76 -0.63; O 0.26 -2.29 -2.34; O 0.18 0.41 -3.46", "its_own_atoms'_wavenumbers_cm⁻¹": [242, 197, 65], "formation_energy_eV": {"r²SCAN": -2.5, "HSE06": -2.59, "DD-PBE0": -3.31, "HISS": -3.08}, "of_which_the_images'_correction_in_r²SCAN_eV": 0.15, "to_add_for_a_free_energy_eV": {"against": "1 bar of Cl₂", "100 °C": 0.31}}], "notes": ["At charge −1, this is the form into which it settled while its hops were searched, 0.12 eV under the first search's lowest in r²SCAN.", "At charge −1, relaxing in HSE06 led to another structure, with a move of 0.5 Å, so that has no value."], "note_on_the_runs": "A run of rough relaxations has up to four, with the time of all and the steps of the longest.", "run_times": ["rough r²SCAN relaxations of a search, in our DFT code, 14 runs (168 to 169 atoms): 197 to 2,138 s each on 4 vCPUs (AMD EPYC, Intel Xeon).", "relaxations with a learned potential, and not DFT (169 atoms): 5 s on one shared H100.", "r²SCAN relaxation and single point, in our DFT code, 3 runs (168 to 169 atoms): 447 to 592 s each on 8 vCPUs (Intel Xeon).", "single points in HSE06, DD-PBE0, HISS, with the search for lower states, in our DFT code, 3 runs (168 to 169 atoms): 44 to 49 s each on one H100.", "HSE06 relaxation and single point, in our DFT code, 3 runs (168 to 169 atoms): 27 to 38 s each on one H100.", "r²SCAN force constants by finite differences, in our DFT code, 3 runs (168 to 169 atoms): 224 to 459 s each on 8 vCPUs (AMD EPYC, Intel Xeon).", "the molecule Cl₂ in each method, with its modes, in our DFT code (2 atoms): 190 s on 8 vCPUs (Intel Xeon).", "rough r²SCAN relaxations of a search, in our DFT code (168 atoms): 8 s on one H200.", "r²SCAN relaxation and single point, in our DFT code (168 atoms): 14 s on one H200.", "single points in r²SCAN, HSE06, DD-PBE0, HISS, with the search for lower states, in our DFT code (168 atoms): 135 s on one H200.", "single points in HSE06, with the search for lower states, in our DFT code (168 atoms): 42 s on one H200."]}